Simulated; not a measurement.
{"formula": "Ag2BeSnS4", "space_group": "I-42m", "property": "orbital make-up of the electronic states", "method": {"name": "r²SCAN, with Löwdin's projections of the states", "program": "our DFT code", "known_error": "In our tests on 61 crystals, our DFT code and VASP agreed within 0.05 eV on a centre and 1 point on a share nine times in ten, but another choice of orbitals often changes a share by 10 to 60% of itself, and typically moves a centre by 0.1 eV, or by 0.3 for an early metal's d and 0.7 for a metal's p."}, "notes": ["Our DFT code projects the states on free atoms' orbitals, made orthogonal by Löwdin's method, and our own script averages over energy, so counts and shares are approximate.", "A shell's centre is the mean energy of the middle 80% of its filled states, over all its element's atoms, and its marks are the means around their 10% and 90% points. Its count includes its share of the bonds, so a formally empty shell has one too.", "Energies are from the valence-band top, and states are counted down to −12 eV, or −17 for Sn 5s, Sn 5p and S 3p. A shell may have gaps between its marks, so its centre is a mean and needn't be a level. Weight in a distant band can pull a mark far out, and the centre too.", "The shares of the highest filled and the lowest empty state are means over any states that are degenerate with them. Those within 0.3 eV can differ, since a flatter band nearby can outweigh that state.", "The rest of the states lies in shells that aren't named, such as most elements' outer s, or in no orbital, as between the atoms. At the lowest empty state it is so large that the named shells are a poor description. Most metals' empty p shells aren't projected on, so their neighbours' counts and shares take in part of that weight.", "These states are calculated without spin–orbit coupling, which would split Sn 5p.", "The remaining notes are on the crystal's structure and ground state.", "r²SCAN puts Cu's and Ag's filled d levels too high, so such a compound's gap is typically 0.6 to 1.1 eV too narrow, and can close."], "structure": {"cell": {"a": 5.25, "c": 12.269}, "sites": [["Ag", "4d", 0, 0.5, 0.25], ["Be", "2a", 0, 0, 0], ["Sn", "2b", 0, 0, 0.5], ["S", "8i", 0.2258, 0.2258, 0.108]], "relaxed_in": "r²SCAN", "starting_structure": "a calculated one, made by putting other elements into a structure from the Materials Project or the Crystallography Open Database and relaxing it with the learned potential PET-OMat"}, "values": {"filled_shells": {"Ag 4d": {"electrons_per_atom": 9.8, "centre_eV": -3.21, "lower_mark_eV": -4.5, "upper_mark_eV": -1.4}, "Sn 5s": {"electrons_per_atom": 1.2, "centre_eV": -8.71, "lower_mark_eV": -14.1, "upper_mark_eV": -5.6}, "Sn 5p": {"electrons_per_atom": 1.9, "centre_eV": null, "lower_mark_eV": null, "upper_mark_eV": -2.4}, "S 3p": {"electrons_per_atom": 4.7, "centre_eV": -3.31, "lower_mark_eV": -5.7, "upper_mark_eV": -0.7}}, "shares_within_0.3_eV_of_the_valence_band_top_percent": {"S 3p": 73, "Ag 4d": 24, "the rest": 2}, "shares_within_0.3_eV_of_the_conduction_band_bottom_percent": {"S 3p": 35, "Sn 5s": 26, "Ag 4d": 3, "the rest": 35}, "shares_of_the_highest_filled_state_percent": {"S 3p": 75, "Ag 4d": 24, "the rest": 1}, "shares_of_the_lowest_empty_state_percent": {"S 3p": 28, "Sn 5s": 27, "Ag 4d": 2, "the rest": 43}}, "ground_state": {"method": "r²SCAN", "program": "our DFT code", "energy_above_hull_meV_per_atom": 36, "magnetic_order": "none"}, "notes_on_the_results": {"notes": ["Part of Sn 5p lies far down, among the s bands, which pull its lower mark down to −13.2 eV, and can pull its centre too, which comes out at −6.04 eV, so neither is given as a value."]}, "run_times": {"this_property": ["Our DFT code, r²SCAN single point with density of states (8 atoms, 6×6×6 k-mesh, 12×12×12 k-mesh for the density of states): 14 s on 16 vCPUs (AMD EPYC)."]}}